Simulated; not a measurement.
{"formula": "LiTl2PuF6", "space_group": "Pmmn", "property": "magnetic ordering temperature, exchange couplings and magnons", "method": {"name": "r²SCAN+U (U = 1 eV on Pu) fit to collinear orders' energies, with a classical Monte Carlo", "program": "The DFT code and UppASD 6.0.2", "known_error": "Our tests had too few crystals with such spins to give its error."}, "notes": ["These values belong to the calculated collinear order, which may well not be the real one, and another order would have others.", "The couplings are from the energies of collinear orders, with the relaxed crystal held. 15 runs were made, in cells of up to 40 atoms. The k-meshes have 16 to 36 points.", "The Curie–Weiss temperature is much rougher than an ordering temperature, and can have the wrong sign where couplings compete.", "With the same couplings, quantum spins S would have mean-field and Curie–Weiss temperatures (S + 1)/S times as large as these classical ones.", "With a U the couplings and magnons may still be too strong. Classical spins order too low, which can hide that in the temperature.", "The remaining notes are on the crystal's structure and ground state.", "With spin–orbit coupling a gap in r²SCAN+U is usually too narrow, so it needn't be nearer the real one than the gap without.", "r²SCAN+U can choose the wrong magnetic order, or give one to a crystal that really has none."], "caution": "The crystal's structure or ground state is in some doubt; see the notes after the results.", "values": {"curie_temperature_K": null}, "structure": {"origin_choice": 2, "cell": {"a": 6.495, "b": 7.761, "c": 7.029}, "sites": [["Li", "2a", 0.25, 0.25, 0.1734], ["Tl", "4e", 0.25, 0.5067, 0.6567], ["Pu", "2b", 0.25, 0.75, 0.1818], ["F", "4e", 0.25, 0.0319, 0.2884], ["F", "4f", 0.0141, 0.25, 0.0229], ["F", "4f", 0.5093, 0.25, 0.5728]], "relaxed_in": "r²SCAN+U (U = 1 eV on Pu)", "starting_structure": "a calculated one from the Alexandria database"}, "ground_state": {"method": "r²SCAN+U", "program": "dft", "energy_above_hull_meV_per_atom": 83, "magnetic_order": "ferromagnetic", "kind_of_order_is_decided_in_this_method": false}, "notes_on_the_results": {"notes": ["Because of the f moments of Pu, none of the figures below is given as a value.", "They are fitted to E = −Σ J e·e over pairs of unit vectors, so a positive J favours parallel spins. There are 5 couplings, out to 7.8 Å, which take in those of longer bonds. Of the couplings, 1 is too small to tell from none, and taken as none. The fit misses the energies by 0.00 meV per spin, where those energies span 0.09 meV per spin. The spins are Pu 5.0 μB, by the orders' net moments. Spin–orbit coupling is left out, and the functional describes the f moments of Pu badly, so what follows may be far from the truth.", "The chief couplings in meV, each with the first atom's number of such neighbours: Pu–Pu +0.01 (4 at 5.67 Å), 0.00 (2 at 6.49 Å), +0.01 (4 at 6.75 Å), −0.01 (2 at 7.03 Å).", "All of one atom's couplings add up to: Pu +0.08 meV.", "In the model this order is stable against every small turn, so no spiral, canting or other order lies lower.", "In a classical Monte Carlo (UppASD) it orders at 0.22 K, against 0.30 K in mean field. The Curie–Weiss temperature is +0.30 K for these classical spins.", "Magnons, by UppASD's linear spin-wave theory without anisotropy: their band is 0.07 meV wide, and the stiffness D of ħω = Dq² is 0.16 meV Å², the geometric mean of three principal values that run from 0.08 to 0.27. That is an exchange stiffness A of 0.00 pJ/m.", "The remaining notes are on the crystal's structure and ground state.", "The ground state's moments on plutonium are the spins alone, without the orbital moments that spin–orbit coupling brings. The real moments on plutonium, and their order, may be quite different, or they may vanish.", "The magnetic order is undecided, since the lowest states are too close to rank with confidence.", "The gap depends on the order: in r²SCAN+U and on the same k-points, another state, with opposed spins and no net moment, has a gap that is 0.05 eV wider."]}, "run_times": {"this_property": ["r²SCAN+U single point, 13 runs (40 atoms, spin-polarised): from 26 s (16 k-points) to 1.7 min (18 k-points) on 16 vCPUs, summing to 13 min.", "r²SCAN+U single point, 2 runs (20 atoms, 36 k-points, spin-polarised): 90 s to 1.9 min each on 4 vCPUs (Intel Xeon).", "UppASD, classical Heisenberg Monte Carlo temperature scan with the model's ground state and spin waves (2 spins and 12 couplings per cell, supercells of some thousands of spins): 18 s on 16 vCPUs (AMD EPYC).", "Together these used 3.7 vCPU-hours."]}}